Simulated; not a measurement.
{"formula": "LaNiC2", "space_group": "Amm2", "property": "relaxed structure and ground state", "method": {"name": "rVV10", "program": "VASP 6.6.1", "in_general": "The crystal is relaxed with density functional theory in VASP, a plane-wave PAW code, using rVV10, a nonlocal van der Waals functional, with spin. DFT starts from a learned potential's guess (PET-MAD or PET-OMat) where that lies near the starting structure, and from the starting structure too where the guess goes far. A few collinear magnetic orders are tried wherever a moment survives, and the relaxation keeps the starting symmetry unless such an order lowers it. All this is at 0 K, for perfectly ordered crystals, without zero-point energy, spin–orbit coupling or a Hubbard U. VASP gives the energies, forces and stresses, and our own optimiser moves the atoms and the cell, with the stress corrected for the finite cutoff."}, "structure": {"cell": {"a": 4.026, "b": 4.586, "c": 6.216}, "sites": [["La", "2a", 0, 0, 0], ["Ni", "2b", 0.5, 0, 0.3852], ["C", "4e", 0.5, 0.1478, 0.6967]], "relaxed_in": "rVV10", "starting_structure": "a calculated one from the Materials Project", "before_relaxation": {"space_group": "Amm2", "cell": {"a": 3.997, "b": 4.539, "c": 6.119}, "sites": [["La", "2a", 0, 0, 0], ["Ni", "2b", 0.5, 0, 0.389], ["C", "4e", 0.5, 0.1496, 0.6991]]}}, "values": {"volume_Å3_per_atom": 14.35, "density_g_per_cm3": 6.41, "formation_energy_eV_per_atom": -0.253, "band_gap_eV": 0.0, "magnetic_order": "none"}, "notes_on_the_results": {"notes": ["Relaxed LaNiC₂: space group Amm2, 4 atoms in the primitive cell, 14.35 Å³ per atom, 6.41 g/cm³", "Neighbours: La has 8 C (4 at 2.84 and 4 at 2.86 Å), 6 Ni at 3.13 Å and 4 La at 3.86 Å. Ni has 4 C (2 at 2.00 and 2 at 2.05 Å) and 6 La at 3.13 Å. C has 1 C at 1.36 Å, 2 Ni at 2.00 and 2.05 Å and 4 La (2 at 2.84 and 2 at 2.86 Å). The shortest Ni–Ni distance is 3.86 Å.", "Formation energy: −0.253 eV per atom, from double hcp La (space group P6_3/mmc), ferromagnetic fcc Ni (space group Fm-3m) and graphite (space group P6_3/mmc).", "Magnetism: no moments. No lower state came from starting with parallel or opposed spins.", "Band gap (rVV10): none, so it is a metal. The density of states at the Fermi level, averaged over about 0.1 eV, is 0.57 per eV per atom."]}, "run_times": {"this_calculation": ["VASP, rVV10 single point, 13 runs (light settings): from 36 s (4 atoms, 105 k-points, spin-polarised) to 3.5 min (8 atoms, 256 k-points, spin-polarised) on 16 vCPUs (AMD EPYC), summing to 19 min.", "The learned potential PET-OMat, finite-difference Hessian to precondition DFT's relaxation, 2 runs (4 atoms): 8 to 12 s each on 4 vCPUs (AMD EPYC).", "VASP, rVV10 relaxation, 2 runs (4 atoms, 3 steps): 2.0 min (384 k-points) and 6.1 min (1,944 k-points) on 16 vCPUs (AMD EPYC).", "VASP, rVV10 single point with band energies (4 atoms, 800 k-points, bands at 296 k-points): 91 s on 16 vCPUs (AMD EPYC).", "Together these used 7.7 vCPU-hours."]}}